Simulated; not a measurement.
{"formula": "Mg3ZrTi2N6", "space_group": "C2/m", "property": "point defect", "of": {"defect": "N vacancy", "site": ["N", "8j", 0.2505, 0.1723, 0.2684]}, "method": {"name": "DD-RSH-CAM supercell at one k-point, with the atoms held where r²SCAN left them after a search in PBEsol, and corrected for its size", "program": "Our DFT code for the hybrid's energies, with VASP 6.6.1 for the search and the defect's orbitals, our DFT code for the band gap and the permittivities, and pydefect 0.10.1 for the correction", "known_error": "Seven anion vacancies' levels were 0.2 eV from measured ones on average. Those checks against measurement, and any on this hybrid's levels in the notes, took its energies from VASP, and weren't repeated with our DFT code's, which are used here."}, "notes": ["Charges from +3 to +1 were calculated, in a supercell of 96 atoms whose images lie 10.7 Å apart. There, at one mean-value k-point, away from Γ, VASP relaxed six defect structures with PBEsol, and then, with r²SCAN, the best at each charge that the defect held. A relaxation stops, often at its first step in the second functional, once it is predicted to gain under 4 meV more in the first or 8 meV in the second, and that gain is counted. One that runs out of steps may have up to 50 meV left. The size correction (after Kumagai and Oba) uses a static permittivity taken as 26 to over 200 by axis. In our DFT code's perturbation theory with r²SCAN a polar vibration is imaginary, at 46i cm⁻¹, so the crystal has no static permittivity of its own, and that vibration is taken as real and very soft. Of two sites it is on the one that is lowest at a charge of +3, by 0.08 eV in PBEsol. Its other charges were started only there, and on another site its levels may differ.", "A shallow level's depth isn't the hybrid's own, since the model takes its mass and permittivity from the study in r²SCAN."], "caution": "Some of these results are doubtful; see the notes after them.", "structure": {"cell": {"a": 5.337, "b": 9.25, "c": 5.338, "beta": 109.42}, "sites": [["Mg", "2a", 0, 0, 0], ["Mg", "4g", 0, 0.3308, 0], ["Zr", "2d", 0, 0.5, 0.5], ["Ti", "4h", 0, 0.1667, 0.5], ["N", "4i", 0.2332, 0, 0.7341], ["N", "8j", 0.2505, 0.1723, 0.2684]], "relaxed_in": "r²SCAN", "starting_structure": "a calculated one from the Alexandria database"}, "values": {"host_band_gap_eV": 1.66, "stable_charges": [3, 2, 1, 0], "further_charges_may_be_stable": true, "transition_levels": [{"charges": "+3/+2", "above_valence_band_eV": 1.07, "below_conduction_band_eV": 0.59}, {"charges": "+2/+1", "above_valence_band_eV": 1.48, "below_conduction_band_eV": 0.18}, {"charges": "+1/0", "above_valence_band_eV": 1.66, "below_conduction_band_eV": 0.0, "kind": "shallow donor"}]}, "ground_state": {"method": "r²SCAN", "program": "our DFT code", "energy_above_hull_meV_per_atom": 27, "magnetic_order": "none"}, "notes_on_the_results": {"notes": ["By its imaginary polar vibration the perfect crystal would distort at 0 K, and these numbers are for the undistorted form.", "VASP then ran DD-RSH-CAM on three of the defect's structures and on the perfect cell, with the atoms held. Those are the states that were stable in r²SCAN or might become so, and the hybrid hasn't tested any other charge. The valence-band top is the perfect cell's highest level, moved by r²SCAN's step from its k-point to the true top, and the gap of 1.7 eV is DD-RSH-CAM's by our DFT code. DD-RSH-CAM's share of exact exchange falls from 100% at short range to 11% at long range, which is the inverse of the crystal's electronic permittivity, and is half way between at 0.3 Å. Where a band edge is made of d levels whose shell isn't full, DD-RSH-CAM's gap can be far too wide: by 1 to 3 eV in the monoxides from MnO to NiO (Liu et al., 2020, J. Phys.: Condens. Matter 32, 015502). In our tests it is 0.7 eV too wide in TiO₂, whose shell is empty, and in LiCoO₂, whose cobalt has no moment, it is 6.5 eV where HSE06 gives 4.2. Our DFT code then ran each of VASP's DD-RSH-CAM supercells again, with its own PAW files, starting from VASP's spins, and sought no other spin. The hybrid's energies and forces, the potentials for its size corrections and the perfect cell's levels are all our DFT code's. VASP's runs give only the shapes and heights of the defect's orbitals, which decide whether a state counts, and the atoms' shares of the spin.", "As the Fermi level rises through the gap, the defect's charge goes from +3 to +2, then +1, then 0. (+3/+2) lies 1.07 eV above the valence-band top and 0.59 eV below the conduction-band bottom. (+2/+1) lies 1.48 eV above the valence-band top and 0.18 eV below the conduction-band bottom. (+1/0) is shallow: no supercell had that charge, and a hydrogen-like model with a calculated band mass of 0.45 free-electron masses binds it by under 0.01 eV. No negative state was found to be stable in the gap.", "Counting from the valence-band top, the study from r²SCAN's energies, in HSE06's gap of 1.5 eV, has (+3/+2) at 0.96 eV; (+2/+1) at 1.45 eV; (+1/0) shallow, under 0.01 eV from the conduction-band bottom by a hydrogen-like model. That puts (+3/+2) 0.55 eV and (+2/+1) 0.07 eV below HSE06's conduction-band bottom. Not all of that study's levels are settled.", "At a charge of +3, its 2 nearest Ti (at first 2.10 Å away) move about 0.25 Å outwards, its 3 nearest Mg (at first 2.17 to 2.26 Å away) move about 0.2 Å outwards, and its nearest Zr (at first 2.18 Å away) moves about 0.15 Å outwards. At a charge of +2, with one unpaired electron and 43% of the atoms' spin on two Ti and one Zr, its 2 nearest Ti (at first 2.10 Å away) move about 0.2 Å outwards, its 3 nearest Mg (at first 2.17 to 2.26 Å away) move about 0.1 Å outwards, and its nearest Zr (at first 2.18 Å away) moves about 0.1 Å outwards. At a charge of +1, its 2 nearest Ti (at first 2.10 Å away) move about 0.15 Å outwards, its 3 nearest Mg (at first 2.17 to 2.26 Å away) move about 0.05 Å outwards, and its nearest Zr (at first 2.18 Å away) moves about 0.1 Å outwards.", "No run was made at a charge of 0, so a deeper state there isn't ruled out. No run was made at a negative charge, since the search stops where PBEsol shows no level of the defect's own for more electrons, so such a state isn't ruled out.", "The remaining notes are on the crystal's structure and ground state.", "At its size, the gap in r²SCAN is typically 20 to 40% too narrow, by our tests, and can be under half the real one."]}, "run_times": {"this_property": ["Our DFT code, r²SCAN DFPT permittivity and Born charges with their ground state (12 atoms, 5×5×5 k-mesh, further k-points of its own for the field's response): 20 s on 16 vCPUs (AMD EPYC).", "Our DFT code, RPA@r²SCAN dielectric matrix at one q-point with its ground state (12 atoms, 5 k-points, 1,115 empty bands, 150 eV screening cutoff): 15 s on 16 vCPUs (Intel Xeon).", "Our DFT code, DD-RSH-CAM single point (12 atoms, 5×5×5 k-mesh): 55 s on 16 vCPUs (Intel Xeon).", "Our DFT code, DD-RSH-CAM's screened stand-in single point with band energies (12 atoms, 5×5×5 k-mesh, bands at 2 k-points): 74 s on 16 vCPUs (Intel Xeon).", "Our DFT code, r²SCAN single point (12 atoms, 80 k-points): 8 s on 4 vCPUs (Intel Xeon).", "Our DFT code, HSE06 single point with band energies (12 atoms, 5×5×5 k-mesh, bands at 2 k-points): 55 s on 16 vCPUs (Intel Xeon).", "Our DFT code, r²SCAN single point with band energies (12 atoms, 180 k-points, bands at 4 k-points): 11 s on 4 vCPUs (Intel Xeon).", "Our DFT code, r²SCAN DFPT Γ-point phonons, permittivity and Born charges with their ground state (12 atoms, 5×5×5 k-mesh, further k-points of its own for the field's response): 49 s on 16 vCPUs (Intel Xeon).", "pydefect, finite-size charge corrections, 15 runs: 2 to 5 s each on 4 vCPUs, summing to 51 s.", "Our DFT code, DD-RSH-CAM single point of a supercell, 4 runs (1 k-point): from 3.0 min (95 atoms) to 22 min (95 atoms, spin-polarised) on 4 vCPUs (Intel Xeon), summing to 44 min.", "Its runs, timed or not, include those on the perfect crystal, and the semilocal search for the defect's structures."]}}